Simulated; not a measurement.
{"material": "amorphous Sb₃₄As₂₂Se₄₄", "family": "infrared chalcogenide glasses", "design": {"base": "Se", "second": "Sb", "second_percent": 34, "third": "As", "third_percent": 22, "fourth": null, "fourth_percent": 0}, "nominal_atomic_percent": {"As": 22.0, "Sb": 34.0, "Se": 44.0}, "method": "One cell of this glass, which learned potentials quenched from the melt and DFT then relaxed. One cell's values scatter about the glass's. The melts were cooled under a load, which was chosen to bring six trial glasses near their measured densities. So fast a quench leaves more disorder than a real glass has, and the composition may really crystallise or unmix. VASP then calculated the cells in r²SCAN+rVV10 at one k-point, without spin. A cell counts as relaxed if no force is over 0.15 eV/Å. A learned potential proposes how the ions follow a strain or a field, and directions in which it slides are pinned. That can leave one cell's modulus a fifth too high. The moduli are Voigt's averages, an upper bound. Neighbours are counted within 0.4 Å of the sum of their covalent radii but not across four-membered rings, and their means are over the atoms. The mean bond length averages each kind of bond's median. The formation energy is from the elements' crystals and molecules, whose runs had their own cutoff and k-meshes, with no correction. The electrons' responses are plain r²SCAN's. The spectrum is of independent electrons on a finer mesh, with the empty bands raised by HSE06's shift. Tauc's line is fitted where α is 100,000 to 400,000 per cm. The index is at 1550 nm, from that spectrum alone. The index leaves out the defects' absorption, below the Tauc gap or under 0.25 eV in r²SCAN. A nearly gapless cell's index can be a fifth from the others'.", "check_against_measurements": {"summary": "Against measurements on chalcogenide films and glasses, this method's mean error, and its root-mean-square error in a change, were: density 3% low and 4% (32 cases, and 1 with no value); Young's modulus 14% low and 20% (32 cases); index 7% high and 11% (18 cases); dielectric constant κ 4% high and 24% (8 cases, and 2 with no value); Tauc gap 22% low and 29% (27 cases). Over amorphous materials of all sorts, they were 1% high and 2% for 50 bond lengths, and 1% high and 13% for 53 coordination numbers. Between like materials the Tauc gap did no better than predicting no change. There were too few cases to judge dielectric constant κ. No formation energy or thermal conductivity was compared.", "properties": {"density": {"bar": "met", "least_change_taken_as_resolved": "10%"}, "Young's modulus": {"bar": "missed, with an error in a change of 20%, against a bar of 13% and 44% for predicting no change", "least_change_taken_as_resolved": "22%"}, "refractive index": {"bar": "missed, with an error in a change of 11%, against a bar of 3.5% and 22% for predicting no change", "least_change_taken_as_resolved": "13%"}, "mean bond length": {"bar": "missed, with an error in a change of 2.7% among films, against a bar of 2% and 22% for predicting no change", "least_change_taken_as_resolved": "4%"}, "mean coordination number": {"bar": "missed, with an error in a change of 13% (15% among films), against a bar of 10% and 69% for predicting no change", "least_change_taken_as_resolved": "17%"}}, "failed": {"Tauc gap, between like materials": "an error in a change of 29%, against a bar of 9% and 24% for predicting no change"}}, "atoms_in_the_cell": {"As": 22, "Sb": 34, "Se": 44}, "density_g_per_cm3": 5.152, "youngs_modulus_gpa": 21.554, "mean_coordination": 2.6, "mean_bond_length_angstrom": 2.613, "formation_energy_ev_per_atom": -0.078, "static_dielectric_constant": 20.497, "refractive_index": 3.692, "tauc_gap_ev": 1.046, "bulk_modulus_gpa": 17.415, "shear_modulus_gpa": 8.33, "electronic_dielectric_constant": 12.166, "hse06_gap_between_levels_at_gamma_ev": 0.839, "failures": [], "structure_from_the_learned_potential": {"cubic_cell_side_angstrom": 14.277, "positions_angstrom": {"As": [[6.35, 12.931, 0.642], [4.952, 5.022, 9.613], [9.097, 7.907, 13.079], [9.322, 7.032, 10.109], [6.575, 1.615, 6.661], [7.301, 12.083, 12.821], [1.425, 1.908, 13.098], [7.965, 2.211, 8.63], [1.193, 9.383, 1.971], [4.164, 6.537, 7.885], [9.864, 3.494, 7.704], [13.743, 1.32, 11.664], [13.922, 8.457, 0.258], [3.167, 2.565, 11.512], [12.214, 10.24, 0.44], [10.544, 9.922, 12.935], [10.76, 6.355, 13.953], [0.854, 4.137, 13.996], [9.247, 11.57, 14.238], [11.707, 6.441, 9.821], [6.086, 8.119, 8.011], [8.956, 5.072, 0.849]], "Sb": [[3.418, 11.212, 4.499], [2.898, 0.522, 9.788], [10.013, 9.507, 6.828], [4.351, 5.747, 13.281], [13.582, 11.521, 12.735], [1.963, 7.7, 9.085], [8.299, 5.735, 7.977], [10.775, 4.863, 3.995], [12.709, 6.702, 1.953], [1.035, 1.325, 4.882], [13.409, 11.708, 7.177], [6.699, 2.491, 11.411], [11.871, 10.439, 10.577], [11.527, 4.686, 11.92], [13.821, 0.943, 1.321], [11.215, 12.226, 3.69], [8.012, 9.308, 0.922], [6.004, 6.909, 11.232], [1.056, 4.153, 7.585], [11.838, 13.804, 12.588], [4.133, 14.034, 13.884], [8.955, 14.163, 9.624], [4.697, 10.276, 8.827], [3.867, 9.256, 0.49], [0.174, 8.864, 4.529], [7.615, 0.988, 0.934], [3.865, 4.73, 5.776], [1.063, 11.998, 1.253], [5.773, 13.555, 7.733], [12.466, 1.649, 7.424], [2.696, 6.263, 2.201], [7.535, 12.553, 4.281], [6.013, 3.916, 2.559], [5.96, 7.959, 3.825]], "Se": [[0.167, 11.535, 4.807], [5.424, 10.431, 2.875], [5.706, 6.857, 0.968], [4.13, 13.436, 5.701], [11.221, 12.764, 6.274], [3.46, 7.483, 4.419], [9.102, 9.29, 9.304], [14.087, 5.316, 12.184], [0.481, 5.975, 3.509], [8.003, 12.514, 6.911], [0.51, 0.273, 7.177], [0.359, 6.575, 7.219], [6.276, 9.837, 13.227], [3.415, 3.754, 2.727], [12.013, 8.556, 3.705], [4.714, 13.67, 11.339], [6.296, 9.379, 5.994], [4.404, 2.533, 7.21], [8.996, 6.444, 2.856], [2.651, 4.707, 10.442], [2.806, 11.512, 13.614], [6.184, 1.361, 3.114], [2.386, 9.844, 7.662], [0.662, 13.762, 10.685], [12.557, 9.182, 7.341], [5.698, 2.315, 13.933], [8.812, 1.029, 12.029], [13.927, 3.475, 5.469], [12.897, 8.138, 11.089], [13.052, 0.677, 3.772], [11.548, 14.191, 0.855], [13.114, 3.445, 0.813], [9.433, 14.161, 3.54], [13.479, 3.281, 9.183], [7.882, 4.75, 11.744], [2.826, 13.132, 2.8], [11.541, 14.26, 9.404], [9.648, 6.983, 6.153], [3.977, 8.982, 10.9], [9.136, 10.55, 3.768], [6.318, 5.023, 5.003], [9.459, 3.071, 5.373], [2.498, 7.536, 13.165], [10.129, 3.276, 1.987]]}}, "structure_relaxed_by_dft": {"cubic_cell_side_angstrom": 14.399, "positions_angstrom": {"As": [[6.391, 12.951, 0.671], [4.932, 5.038, 9.735], [9.005, 7.891, 13.095], [9.309, 6.969, 10.096], [6.627, 1.672, 6.816], [7.42, 12.117, 13.003], [1.443, 1.892, 13.205], [8.109, 2.349, 8.711], [1.366, 9.548, 2.155], [4.179, 6.561, 7.969], [9.982, 3.557, 7.615], [13.912, 1.316, 11.689], [14.265, 8.718, 0.376], [3.213, 2.635, 11.698], [12.916, 10.762, 0.497], [10.672, 9.779, 13.28], [10.75, 6.395, 14.021], [0.807, 4.159, 14.033], [9.344, 11.503, 0.038], [11.759, 6.475, 9.897], [6.137, 8.13, 8.201], [8.966, 5.049, 0.777]], "Sb": [[3.542, 11.428, 4.642], [3.064, 0.56, 10.002], [10.066, 9.521, 6.788], [4.469, 5.804, 13.48], [13.825, 11.455, 12.468], [1.964, 7.689, 9.2], [8.476, 5.812, 7.795], [10.842, 4.752, 3.845], [12.813, 7.0, 1.917], [0.977, 1.415, 4.851], [13.45, 11.827, 7.239], [6.758, 2.473, 11.521], [11.546, 10.517, 10.867], [11.579, 4.723, 12.018], [13.984, 0.969, 1.322], [11.245, 12.293, 3.687], [7.987, 9.239, 0.837], [6.033, 6.927, 11.344], [1.024, 4.228, 7.658], [12.104, 13.78, 12.565], [4.085, 14.002, 14.113], [9.117, 0.023, 9.668], [4.69, 10.285, 8.996], [3.959, 9.38, 0.532], [0.147, 9.033, 4.595], [7.639, 0.937, 0.888], [3.908, 4.707, 5.883], [0.89, 12.089, 1.358], [5.903, 13.682, 7.845], [12.59, 1.73, 7.422], [2.72, 6.472, 2.39], [7.587, 12.72, 4.235], [5.996, 3.962, 2.544], [5.986, 8.038, 4.012]], "Se": [[0.187, 11.658, 4.886], [5.489, 10.462, 3.029], [5.767, 6.993, 1.025], [4.364, 13.678, 5.745], [11.296, 12.878, 6.267], [3.493, 7.547, 4.695], [9.034, 9.217, 9.229], [14.13, 5.377, 12.248], [0.395, 6.057, 3.433], [8.064, 12.666, 6.857], [0.528, 0.369, 7.161], [0.335, 6.663, 7.321], [6.29, 9.903, 13.299], [3.376, 3.893, 2.743], [12.122, 8.836, 3.664], [4.712, 13.657, 11.576], [6.466, 9.414, 6.171], [4.483, 2.604, 7.447], [9.013, 6.362, 2.848], [2.642, 4.761, 10.582], [2.668, 11.623, 13.799], [6.154, 1.373, 3.018], [2.43, 9.824, 7.761], [0.742, 13.945, 10.648], [12.604, 9.342, 7.434], [5.746, 2.265, 14.003], [8.931, 1.108, 12.094], [14.029, 3.579, 5.522], [12.813, 8.262, 11.153], [13.109, 0.755, 3.735], [11.783, 14.245, 0.695], [13.193, 3.461, 0.733], [9.543, 14.289, 3.499], [13.536, 3.359, 9.222], [7.846, 4.756, 11.925], [2.921, 13.22, 2.929], [11.7, 0.105, 9.433], [10.195, 6.951, 6.235], [3.932, 8.984, 11.052], [9.153, 10.665, 3.765], [6.348, 4.927, 5.026], [9.474, 3.068, 5.317], [2.582, 7.567, 13.457], [10.126, 3.18, 1.852]]}}, "run_times": ["melt and quench on a learned NEP in LAMMPS, and an anneal on PET-MAD-S 1.6, 6 runs (100 atoms): 1,034 to 1,379 s each on 4 vCPUs (AMD EPYC).", "r²SCAN+rVV10 relaxation in VASP, 6 runs (100 atoms): 827 to 1,968 s each on 16 vCPUs (AMD EPYC).", "r²SCAN response to a field in VASP, 3 runs (100 atoms): 1,358 to 3,159 s each on 16 vCPUs (AMD EPYC, Intel Xeon).", "r²SCAN+rVV10 elastic constants in VASP, 6 runs (100 atoms): 671 to 1,204 s each on 16 vCPUs (AMD EPYC).", "HSE06 levels in VASP, 4 runs (100 atoms): 202 to 236 s each on 16 vCPUs (AMD EPYC).", "r²SCAN optical spectrum in VASP, 4 runs (100 atoms): 449 to 767 s each on 16 vCPUs (AMD EPYC).", "r²SCAN+rVV10 force constants in VASP, 2 runs (100 atoms): 473 to 600 s each on 16 vCPUs (AMD EPYC).", "r²SCAN response to a field in VASP, with no result: 5,511 s on 16 vCPUs (AMD EPYC)."]}